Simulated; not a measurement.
{"formula": "MgZnTe2", "space_group": "I-42d", "property": "point defect", "of": {"defect": "N on Te's site"}, "method": {"name": "r²SCAN+rVV10 supercell at one k-point, searched from several starting structures in PBEsol, corrected for its size, and set against HSE06's band edges", "program": "VASP 6.6.1, with our DFT code for the band edges and the permittivity, and pydefect 0.10.1 for the correction", "known_error": "Twenty-four acceptors' levels were 0.26 eV from measured ones on average, and mostly too deep; formation energies were 0.5 eV off for Schottky and Frenkel pairs, nearly all in halides, and a like calculation of neutral oxygen vacancies was 0.8 eV off."}, "notes": ["Charges from +1 to −1 were calculated, in a supercell of 48 atoms whose images lie 11.7 Å apart. There, at one mean-value k-point, away from Γ, VASP relaxed ten defect structures with PBEsol, and then, with r²SCAN+rVV10, the best at each charge that the defect held. A relaxation stops, often at its first step in the second functional, once it is predicted to gain under 4 meV more in the first or 8 meV in the second, and that gain is counted. One that runs out of steps may have up to 50 meV left. The size correction (after Kumagai and Oba) uses a static permittivity of 8.6 to 8.7 by axis.", "N₂ is taken as no richer than at 1000 K and 1 bar, and all else is at 0 K.", "The remaining notes are on the crystal's structure and ground state.", "The gap in r²SCAN+rVV10 is typically 20 to 30% too narrow, by our tests.", "With spin–orbit coupling a gap in r²SCAN+rVV10 is usually too narrow, so it needn't be nearer the real one than the gap without."], "caution": "Some of these results are doubtful; see the notes after them.", "structure": {"cell": {"a": 6.289, "c": 12.42}, "sites": [["Mg", "4a", 0, 0, 0], ["Zn", "4b", 0, 0, 0.5], ["Te", "8d", 0.2686, 0.25, 0.125]], "relaxed_in": "r²SCAN+rVV10", "starting_structure": "a calculated one from the Alexandria database"}, "values": {"host_band_gap_eV": 2.79, "stable_charges": [0, -1], "transition_levels": [{"charges": "0/-1", "above_valence_band_eV": 0.11, "below_conduction_band_eV": 2.68, "kind": "shallow acceptor"}], "formation_energy_with_fermi_level_at_valence_band_top_eV": {"+1": 3.45, "0": 2.76, "-1": 2.87}, "formation_energy_with_fermi_level_in_mid_gap_eV": 1.47, "growth_for_these_energies": {"favours_the_defect": "most", "chemical_potentials_from_elements_at_0_K_eV": {"N": -1.03, "Te": -1.07}, "in_equilibrium_with": ["the phases into which the crystal would decompose, in its place", "N₂ gas at 1000 K and 1 bar", "elemental Zn", "solid ZnTe from the Materials Project"]}}, "ground_state": {"method": "r²SCAN+rVV10", "program": "our DFT code", "energy_above_hull_meV_per_atom": 16, "magnetic_order": "none"}, "notes_on_the_results": {"notes": ["Aligned by the mean electrostatic potential, HSE06's valence-band top lies 0.27 eV below r²SCAN+rVV10's, and its conduction-band bottom 0.09 eV above r²SCAN+rVV10's, whose gap is 2.43 eV with the supercell's settings. These values leave out spin–orbit coupling, which narrows the ground state's gap by 0.26 eV. Unless it is said below, a deep level stays put while those edges move, so its depth changes by that edge's shift.", "The level (0/−1) is shallow: no deeper state of its hole was found by a search that began in PBEsol, and a hydrogen-like model with a calculated band mass of 0.59 free-electron masses binds it by roughly 0.11 eV. No positive state was found to be stable in the gap (though the crossing (+1/−1) lies only 0.29 eV inside the valence band).", "At a charge of −1, it has 2 Zn at 1.98 Å and 2 Mg at 2.05 Å, where Te had 2 Zn at 2.65 Å and 2 Mg at 2.78 Å, and 2 Zn atoms have moved 0.7 Å towards the defect's site.", "At a charge of +1 it or the atoms near it can rearrange, but the best such structure that was found misses being stable by 0.70 eV where it comes nearest: it has 2 Zn at 2.01 Å, 1 Mg at 2.10 Å and 1 Te at 2.20 Å, where Te had 2 Zn at 2.65 Å and 2 Mg at 2.78 Å (of which 1 Mg is now 4.78 Å away), and lies 1.3 Å off the site, and one Te atom has moved 1.0 Å towards the defect's site.", "These energies put the crystal 16 meV per atom above its competing phases of other formulas, which is within the functional's error, so it is taken as level with them, which narrows the chemical potentials' range or fixes them.", "Only the nearest neighbours are listed, so longer bonds may be left out. HSE06 often makes so wide a gap too narrow, by a few tenths of an eV or, in the widest, by over 2 eV, so levels may lie further from one edge or both than is given, and one just inside the true gap may be missed. The edges' error also passes into the formation energies of charged states, and of those with a shallow or localised carrier."]}, "run_times": {"this_property": ["Our DFT code, r²SCAN single point, 2 runs (8 atoms): 8 s (36 k-points) and 10 s (147 k-points) on 4 vCPUs (AMD EPYC).", "Our DFT code, r²SCAN single point with band energies, 3 runs (8 atoms): from 8 s (36 k-points, bands at 3 k-points) to 14 s (36 k-points, bands at 39 k-points) on 4 vCPUs (AMD EPYC), summing to 34 s.", "Our DFT code, HSE06 single point with band energies (8 atoms, 75 k-points, bands at 3 k-points): 77 s on 16 vCPUs (AMD EPYC).", "Our DFT code, r²SCAN DFPT Γ-point phonons, permittivity and Born charges with their ground state (8 atoms, 75 k-points, further k-points of its own for the field's response): 46 s on 16 vCPUs (AMD EPYC).", "pydefect, finite-size charge corrections, 12 runs: 2 to 3 s each on 4 vCPUs (Intel Xeon), summing to 25 s.", "Its runs, timed or not, include those on the perfect crystal, and any on an element, but not those behind its hull of competing phases."]}}